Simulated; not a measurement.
{"formula": "HgF2", "space_group": "Fm-3m", "property": "relaxed structure and ground state", "method": {"name": "PBE+D3", "program": "dft", "in_general": "The crystal is relaxed with density functional theory in a plane-wave PAW code, using PBE+D3, with spin. That is PBE, a GGA functional, with the D3(BJ) correction for dispersion forces. DFT starts from a learned potential's guess (PET-MAD or PET-OMat) where that lies near the starting structure, and from the starting structure too where the guess goes far. A few collinear magnetic orders are tried wherever a moment survives, and the relaxation keeps the starting symmetry unless such an order lowers it. All this is at 0 K, for perfectly ordered crystals, without zero-point energy, spin–orbit coupling or a Hubbard U."}, "values": {"volume_Å3_per_atom": 14.69, "density_g_per_cm3": 8.99, "formation_energy_eV_per_atom": -1.417, "band_gap_eV": 0.94, "least_direct_gap_eV": 0.94, "magnetic_order": "none"}, "structure": {"cell": {"a": 5.607}, "sites": [["Hg", "4a", 0, 0, 0], ["F", "8c", 0.25, 0.25, 0.25]], "relaxed_in": "PBE+D3", "starting_structure": "a measured one from the Crystallography Open Database", "before_relaxation": {"space_group": "Fm-3m", "cell": {"a": 5.54}, "sites": [["Hg", "4a", 0, 0, 0], ["F", "8c", 0.25, 0.25, 0.25]]}}, "measured": ["Measured at an unlisted temperature: a = 5.540 Å (Ebert and Woitinek, Zeitschrift für anorganische und allgemeine Chemie, 1933; COD 1010580). Cells that old were often given in kX units, and so may be 0.2% too short. The relaxed volume is 3.7% larger."], "notes_on_the_results": {"notes": ["Relaxed HgF₂: space group Fm-3m, 3 atoms in the primitive cell, 14.69 Å³ per atom, 8.99 g/cm³", "Neighbours: Hg has 8 F at 2.43 Å [HgF₈ cube]. F has 4 Hg at 2.43 Å. The shortest Hg–Hg distance is 3.97 Å.", "Formation energy: −1.417 eV per atom, from bcc Hg (space group Im-3m; PBE+D3 puts this form 10 meV per atom lower than α-Hg) and F₂ molecules.", "Magnetism: no moments survive from a start with parallel spins.", "Band gap (PBE+D3): 0.94 eV, direct, at Γ."]}, "run_times": {"this_calculation": ["PBE+D3 single point, 2 runs (3 atoms): 1 s (1,024 k-points) and 2 s (6×6×6 k-mesh, spin-polarised) on 4 vCPUs (Intel Xeon).", "PBE+D3 relaxation, 2 runs (3 atoms): 2 s (1,024 k-points, 2 steps) and 3 s (432 k-points, 5 steps) on 4 vCPUs (AMD EPYC).", "PBE+D3 single point with band energies, 2 runs (3 atoms, 8×8×8 k-mesh): 2 s (bands at 108 k-points) and 2 s (bands at 2 k-points) on 4 vCPUs.", "s-dftd3, D3 dispersion energies at several volumes (3 atoms): 1 s on 4 vCPUs (AMD EPYC).", "Together these used 52 vCPU-seconds."]}}